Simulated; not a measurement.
{"formula": "Pd9PtGa2", "space_group": "P4/mmm", "property": "Bader charges", "method": {"name": "r²SCAN, with Bader's analysis of the density", "program": "our DFT code", "known_error": "In our tests on over 100 crystals, our DFT code's and VASP's mean charges of an element differed by 0.01 e in the median, and by about 0.3 e at most, in perchlorates, where our DFT code's match a calculation with all the electrons."}, "notes": ["Sites are numbered by element in the order of the structure's list, and are given only where an element's atoms differ by 0.05 e or more.", "A Bader charge is not an oxidation state: in a salt it's usually smaller, and in an alloy it also counts how the atoms share the space.", "Our own script averages the atoms' charges, and gives any maximum of the density on a bond between two like atoms of a non-metal or metalloid to those atoms.", "Electrons between the atoms, as in an electride, count as an atom's unless the density has a maximum there.", "The values leave out spin–orbit coupling."], "values": {"mean_charges_e": {"Pd": -0.13, "Pt": -0.24, "Ga": 0.71}, "charges_of_unlike_sites_e": {"Pd1": 0.03, "Pd2": -0.24, "Pd3": -0.2, "Pd4": -0.09}, "mean_basin_volumes_Å3": {"Pd": 15.1, "Pt": 17.1, "Ga": 11.8}}, "structure": {"cell": {"a": 3.92, "c": 11.51}, "sites": [["Pd", "1a", 0, 0, 0], ["Pd", "2e", 0, 0.5, 0.5], ["Pd", "2g", 0, 0, 0.3353], ["Pd", "4i", 0, 0.5, 0.1723], ["Pt", "1c", 0.5, 0.5, 0], ["Ga", "2h", 0.5, 0.5, 0.3342]], "relaxed_in": "r²SCAN", "starting_structure": "a calculated one from the Alexandria database"}, "ground_state": {"method": "r²SCAN", "program": "our DFT code", "energy_above_hull_meV_per_atom": 32, "magnetic_order": "none"}, "run_times": {"this_property": ["Our DFT code, r²SCAN single point with Bader charges (12 atoms, 486 k-points): 46 s on 4 vCPUs (Intel Xeon)."]}}